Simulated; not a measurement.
{"formula": "Zr2CoZn3", "space_group": "R-3m", "property": "orbital make-up of the electronic states", "method": {"name": "r²SCAN, with Löwdin's projections of the states", "program": "our DFT code", "known_error": "In our tests on 61 crystals, our DFT code and VASP agreed within 0.05 eV on a centre and 1 point on a share nine times in ten, but another choice of orbitals often changes a share by 10 to 60% of itself, and typically moves a centre by 0.1 eV, or by 0.3 for an early metal's d and 0.7 for a metal's p."}, "notes": ["Our DFT code projects the states on free atoms' orbitals, made orthogonal by Löwdin's method, and our own script averages over energy, so counts and shares are approximate.", "A shell's centre is the mean energy of the middle 80% of its filled states, over all its element's atoms, and its marks are the means around their 10% and 90% points. Its count includes its share of the bonds, so a formally empty shell has one too.", "In our tests against measurement (in arXiv:1505.05245 and arXiv:2007.11150), r²SCAN put the d states of Zn and Cd 1.6 to 3.2 eV too high.", "Energies are from the Fermi level, and states are counted down to −12 eV, or −17 for Zr 4d and Zn 3d. A shell may have gaps between its marks, so its centre is a mean and needn't be a level. Weight in a distant band can pull a mark far out, and the centre too.", "Densities of states are of both spins, and are converged to about 5%, except beside narrow peaks and in dips. Those at the Fermi level are averaged over about 0.1 eV, so beside a steep edge they take in its tail.", "The rest of the states lies in shells that aren't named, such as most elements' outer s, or in no orbital, as between the atoms. Most metals' empty p shells aren't projected on, so their neighbours' counts and shares take in part of that weight.", "The remaining notes are on the crystal's structure and ground state.", "r²SCAN puts the magnetic metals Cr, Fe and Co too low in energy beside many of their compounds, so one that has been made can seem unstable, most of all where that element is among its competing phases.", "r²SCAN can give a metal moments that are too large, or that the real one lacks, and can choose the wrong order."], "structure": {"cell": {"a": 5.111, "c": 12.718}, "sites": [["Zr", "6c", 0, 0, 0.3744], ["Co", "3a", 0, 0, 0], ["Zn", "9d", 0.5, 0, 0.5]], "relaxed_in": "r²SCAN", "starting_structure": "a calculated one from the Alexandria database"}, "values": {"filled_shells": {"Zr 4d": {"electrons_per_atom": 3.5, "centre_eV": -1.69, "lower_mark_eV": -5.1, "upper_mark_eV": -0.3}, "Co 3d": {"electrons_per_atom": 7.8, "centre_eV": -2.35, "lower_mark_eV": -3.7, "upper_mark_eV": -1.0}, "Zn 3d": {"electrons_per_atom": 9.9, "centre_eV": -7.31, "lower_mark_eV": -7.9, "upper_mark_eV": -6.9}}, "states_at_the_fermi_level_per_eV_per_atom": 0.44, "mean_states_per_eV_per_atom_in_ranges_from_the_fermi_level": {"−1.5 to 0 eV": 0.84, "−0.3 to 0 eV": 0.58, "0 to 0.3 eV": 0.41, "0 to 1.5 eV": 0.65}, "shares_at_the_fermi_level_percent": {"Zr 4d": 56, "Co 3d": 17, "Zn 3d": 1, "the rest": 25}, "states_at_the_fermi_level_per_eV_per_atom_of_its_element": {"Zr 4d": 0.74, "Co 3d": 0.45, "Zn 3d": 0.012}}, "ground_state": {"method": "r²SCAN", "program": "our DFT code", "energy_above_hull_meV_per_atom": 48, "magnetic_order": "ferrimagnetic"}, "notes_on_the_results": {"notes": ["Within 1.5 eV of the Fermi level the density of states, per eV and atom and averaged over about 0.1 eV, is highest (1.17) at −1.45 eV. Within 1.5 eV of the Fermi level it is lowest (0.35) at +1.30 eV."]}, "run_times": {"this_property": ["Our DFT code, r²SCAN single point with density of states (6 atoms, 9×9×9 k-mesh, 16×16×16 k-mesh for the density of states, spin-polarised): 41 s on 16 vCPUs (Intel Xeon)."]}}